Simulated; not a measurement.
{"formula": "LaZn3As3", "space_group": "P6_3/mmc", "property": "band gap under pressure", "method": {"name": "r²SCAN, from cells of slightly less and more volume with the shape and atoms relaxed, at 0 K", "program": "dft", "known_error": "In our tests of r²SCAN on nine mostly stiff crystals without moments, the gap's dE/d ln V was on average 1.0 eV from the measured one and its dE/dP 7 meV per GPa, though a soft crystal's error per GPa can be many times that."}, "caution": "Some of these results are doubtful; see the notes after them.", "values": {"gap_slope_with_pressure_meV_per_GPa": -32.4, "gap_slope_with_log_volume_eV": 2.22, "least_direct_gap_slope_with_log_volume_eV": -2.01, "hydrostatic_bulk_modulus_GPa": 68.5}, "structure": {"cell": {"a": 4.186, "c": 20.756}, "sites": [["La", "2a", 0, 0, 0], ["Zn", "2c", "1/3", "2/3", 0.25], ["Zn", "4f", "1/3", "2/3", 0.6303], ["As", "2d", "1/3", "2/3", 0.75], ["As", "4f", "1/3", "2/3", 0.0891]], "relaxed_in": "r²SCAN", "starting_structure": "a guess, made by putting other elements into another crystal's structure, and relaxing or resizing it with learned potentials"}, "ground_state": {"method": "r²SCAN", "program": "dft", "energy_above_hull_meV_per_atom": 11, "band_gap_eV": 0.36, "magnetic_order": "none"}, "notes_on_the_results": {"notes": ["With 1% less and more volume (steps of 0.01 in ln V), and the shape and atoms relaxed, the pressure changes by +0.70 and −0.67 GPa, which is a bulk modulus of 68.5 GPa. Each 1% of volume changes a by 0.30% and c by 0.40%.", "The r²SCAN gap changes by −23 meV when squeezed and by +21 meV when stretched, so dE/d ln V is 2.22 eV and dE/dP is −32.4 meV per GPa.", "The least direct gap changes by +19 meV when squeezed and by −21 meV when stretched, so its dE/d ln V is −2.01 eV and its dE/dP is 29.3 meV per GPa.", "Its elastic constants didn't settle whether the structure is mechanically stable, and these results are for it with its symmetry kept.", "The remaining notes are on the crystal's structure and ground state.", "The crystal lies 11 meV per atom above another structure of this formula, one built by analogy with a form of PuZn₃As₃, in space group R-3.", "Another structure of this formula, a measured one (COD 4326722) in space group Pnma, lies 8 meV per atom below the crystal.", "In r²SCAN, a gap as narrow as this crystal's is often half the real one, or less."]}, "run_times": {"this_property": ["r²SCAN relaxation in a fixed cell, 5 runs (14 atoms, 162 k-points): from 7 s (1 step) to 18 s (3 steps) on 16 vCPUs (AMD EPYC), summing to 63 s.", "r²SCAN single point with band energies, 3 runs (14 atoms, 128 k-points, bands at 27 k-points): 25 to 26 s each on 4 vCPUs (AMD EPYC), summing to 76 s.", "Together these used 22 vCPU-minutes."]}}